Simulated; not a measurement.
{"formula": "KSr2NbO5", "space_group": "Immm", "property": "band gap", "method": {"name": "HSE06, without phonons or spin–orbit coupling, but for the values that name the coupling", "program": "dft"}, "notes": ["HSE06's band edges were sought on its k-mesh, at points where the ground state's bands lie at or near their edges, and where its own levels pointed to a narrower gap. So a place that symmetry doesn't fix is usually taken from those bands, and is only rough.", "Coordinates of k are in the reciprocal axes of the conventional cell."], "structure": {"cell": {"a": 4.005, "b": 6.181, "c": 11.518}, "sites": [["K", "2a", 0, 0, 0], ["Sr", "4j", 0.5, 0, 0.2778], ["Nb", "2c", 0.5, 0.5, 0], ["O", "2d", 0.5, 0, 0.5], ["O", "8l", 0, 0.218, 0.3718]], "relaxed_in": "r²SCAN", "starting_structure": "a calculated one from the Alexandria database"}, "values": {"band_gap_eV": 4.31, "gap_type": "indirect", "valence_top_at": "near k = (0.17, 0, 1)", "conduction_bottom_at": "Γ", "least_direct_gap_eV": 4.36, "least_direct_gap_at": "Γ", "band_gap_with_spin_orbit_eV": 4.29}, "ground_state": {"method": "r²SCAN", "program": "dft", "energy_above_hull_meV_per_atom": 15, "band_gap_eV": 3.29, "magnetic_order": "none"}, "notes_on_the_results": {"notes": ["The gap with spin–orbit coupling is HSE06's, less the 0.02 eV that the coupling takes from the gap in r²SCAN on this structure."], "on_the_method": {"known_error": "In our tests on 35 oxides of early transition metals to which it gave over 4 eV, HSE06's gap was always wider than the measured one, mostly an edge of absorption, by 1.0 eV on average."}}, "run_times": {"this_property": ["HSE06 single point with band energies (9 atoms, 45 k-points, bands at 6 k-points): 13 s on 16 vCPUs (Intel Xeon).", "r²SCAN+SOC single point with band energies (9 atoms, 72 k-points, with a search for the band edges over many further k-points): 8 s on 16 vCPUs (Intel Xeon).", "Together these used 5.6 vCPU-minutes.", "Of these, the runs added for a study of the band edges with spin–orbit coupling (methods run: r²SCAN+SOC) used 2.1 vCPU-minutes.", "A calculation may also rest on runs that weren't added for it."]}}